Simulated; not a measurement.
{"formula": "Ca2Ru3O8", "space_group": "C2/m", "property": "surface energy and band edges", "of": {"face": "(1 1 0)", "termination": "O, with O at 0.40 Å and Ca at 0.67 Å beneath it as cut"}, "method": {"name": "r²SCAN on a slab", "program": "dft", "known_error": "Magnets with a gap are untested, and on ten faces of other crystals ionisation energies were on average 0.8 eV too low in r²SCAN and 0.4 eV off in HSE06, and up to 1.7 and 1.1 too low."}, "notes": ["Those differ slightly, which adds to the error of any difference between the runs, and can by itself fail a check.", "The slab was started in the crystal's magnetic order, and no other was tried at the face.", "The moments are sizes, for each element's outermost atoms, however deep those lie. Each is within a sphere whose radius is about 0.4 of its atom's shortest bond, so a change in that bond at the face changes the value by that alone.", "The cut breaks 6.5 Ca–O (2.31 Å) and 6.5 Ru–O (1.96 Å) bonds per nm², for the two new faces together.", "The slab's atoms weren't shaken in DFT, so any distortion that orders the orbitals at the face may have been missed. In our tests with a U on six faces whose ions have a choice of orbitals, shaking lowered two surface energies, by 12 and 23%.", "The slab is bare and stoichiometric. A learned potential (PET-OMat) chose its cut and starting positions, from which r²SCAN relaxed it, with its middle held. A reconstruction may have been missed.", "The remaining notes are on the crystal's structure and ground state.", "r²SCAN can choose the wrong magnetic order, or give one to a crystal that really has none."], "caution": "The crystal's structure or ground state is in some doubt; see the notes after the results.", "structure": {"cell": {"a": 11.111, "b": 6.291, "c": 5.068, "beta": 110.21}, "sites": [["Ca", "4i", 0.2776, 0, 0.8402], ["Ru", "2a", 0, 0, 0], ["Ru", "4h", 0, 0.258, 0.5], ["O", "4i", 0.0982, 0, 0.4168], ["O", "4i", 0.4014, 0, 0.5588], ["O", "8j", 0.1086, 0.2183, 0.9]], "relaxed_in": "r²SCAN", "starting_structure": "a calculated one from the Open Quantum Materials Database", "slab": {"atoms": 52, "thickness_A": 21.5, "surface_cell": {"a": 5.07, "b": 6.39, "gamma": 107.5}}}, "values": {"surface_energy_J_per_m2": 1.08, "ionisation_energy_eV": 4.51, "electron_affinity_eV": 4.14, "gap_at_face_eV": 0.37, "tensile_surface_stress_averaged_over_directions_N_per_m": 0.7, "outer_atoms_move_out_from_slab_middle_A": {"O": -0.14}, "moment_within_spheres_of_topmost_atoms_μB": {"Ru": 1.04}, "their_moment_within_spheres_in_the_crystal_μB": {"Ru": 1.11}}, "ground_state": {"method": "r²SCAN", "program": "dft", "energy_above_hull_meV_per_atom": 35, "magnetic_order": "antiferromagnetic"}, "notes_on_the_results": {"notes": ["A calculation of the band edges in HSE06 failed, since the slab's spins changed in one of its runs.", "The remaining notes are on the crystal's structure and ground state.", "The crystal's relaxation began in space group P1 with 13 atoms in the primitive cell, and ended within 0.03 Å of the higher symmetry of space group C2/m.", "Without a U, the gap in r²SCAN of a compound with moments on an open d shell can be several times too narrow.", "The ground state leaves out spin–orbit coupling, which is strong on Ru, and can change or remove the moments, and with them the order and any gap."]}, "run_times": {"this_property": ["The learned potential PET-OMat, first guess at the structure, which DFT may not use (26 atoms): 21 s on 4 vCPUs (AMD EPYC).", "The learned potential PET-OMat, screening and relaxations of candidate slabs, 6 runs: from 9 s (at most 96 atoms) to 12 min (at most 200 atoms, 9 faces) on 16 vCPUs (AMD EPYC), summing to 23 min.", "r²SCAN relaxation in a fixed cell, 7 runs (spin-polarised, cell with vacuum): from 64 s (52 atoms, 10 k-points, 9 steps) to 15 min (156 atoms, 6 k-points, 14 steps) on 16 vCPUs (AMD EPYC), summing to 27 min.", "r²SCAN single point, 11 runs (spin-polarised): from 21 s (26 atoms, 120 k-points) to 6.8 min (156 atoms, 12 k-points, cell with vacuum) on 16 vCPUs (AMD EPYC), summing to 17 min.", "r²SCAN single point with band energies, 5 runs (spin-polarised): from 11 s (26 atoms, 24 k-points, bands at 1 k-point) to 10 min (156 atoms, 12 k-points, bands at 14 k-points, cell with vacuum) on 16 vCPUs (AMD EPYC), summing to 18 min.", "HSE06 single point with band energies (26 atoms, 24 k-points, bands at 5 k-points, spin-polarised): 79 s on 16 vCPUs (AMD EPYC).", "HSE06 single point, unfinished (52 atoms, 8 k-points, spin-polarised, cell with vacuum): 7.5 h on 16 vCPUs (AMD EPYC).", "HSE06 single point (26 atoms, 12 k-points, spin-polarised, cell with vacuum): 14 min on 16 vCPUs (AMD EPYC).", "r²SCAN single point (104 atoms, 4 k-points, spin-polarised, cell with vacuum): 5.7 min on 16 vCPUs (AMD EPYC).", "HSE06 single point, out of memory (104 atoms, 4 k-points, spin-polarised, cell with vacuum): 54 s on 16 vCPUs (AMD EPYC).", "Together these used 149 vCPU-hours.", "These runs were for 3 cuts of its faces together."]}}